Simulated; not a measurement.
{"material": "amorphous Al₀.₇Si₀.₃O₀.₃₇N₀.₈₆ on 4H-SiC", "family": "amorphous insulators on GaN and silicon carbide", "design": {"channel": "4H-SiC", "host": "Al", "guest": "Si", "share": 0.3, "nitrogen": 0.7}, "what": "one cell of amorphous Al₀.₇Si₀.₃O₀.₃₇N₀.₈₆", "formula": "Al42N52O21Si18", "method": "Quenched from the melt with the learned potential PET-MAD, which also gave the vibrations, and relaxed with its cell in r²SCAN (our DFT code). The gap with vibrations is from one snapshot, so its difference from the gap at rest is noisy. A gap is at Γ. It passes over one filled level for every 20 anions, and up to as many empty ones that are spread over fewer than ten atoms. Our DFT code is version 0.2.0, and VASP is version 6.6.1, in our patched build r10. PET-MAD gives forces in two ways, as the gradient of its energy and by a quicker direct prediction, which needn't agree with it. This cell was quenched with the gradient, and the glasses in the method's own check against measurements with the direct forces. The optical permittivity is from r²SCAN in VASP.", "check_against_measurements": {"summary": "Barriers for holes were compared with 18 photoemission values from three groups, mostly of simple oxides on GaN. A change of insulator within one group's values was 0.63 eV off, against 1.03 eV for predicting no change, but among the metal oxides alone it was hardly better than predicting no change. Barriers for electrons failed the same check (1.6 eV off, no better than no change), and oxynitrides, the interface's own dipole and the other properties are unchecked.", "properties": {"barrier for holes": {"bar": "missed, with an error in a change of 0.63 eV, where 0.5 was allowed and predicting no change gives 1.03", "least_change_taken_as_resolved": "0.65 eV"}}, "failed": {"barrier for electrons": "an error in a change of 1.63 eV, against a bar of 0.50 and 1.60 for predicting no change"}}, "known_limit": "Against 12 measured cases on GaN and SiC, ten of this method's conduction edges were within about 0.8 eV, as often high as low. MgO's was about 3 eV too low, and that of an oxide of Al and Ti 1.5 eV too high. So a change in the barrier for electrons between insulators was no better than predicting none.", "caveats": ["By our own rule, a cell is partly crystallised if its cations' strongest Bragg peak is over half a perfect crystal's. Glassy ones have 0.15 to 0.4 of it, and some lie between.", "The hybrid's gaps of these glasses can miss those of real films by about 2 eV either way. Silica's is 9.9 eV against a measured 8.9 (Afanas'ev and Stesmans, 2000), and MgO's barriers on GaN are 2.3 eV for holes and 0.1 for electrons, against a measured 1.2 and 2.8 (Supardan and colleagues, 2019)."], "quench_ps": 13.8, "partly_crystallised": false, "density_g_cm3": 2.903, "optical_permittivity_zz": 3.663, "gap_ev": {"r2scan": 3.215, "hse06": 4.056, "dielectric_dependent_pbe0": 4.992, "dielectric_dependent_pbe0_with_vibrations": 4.711}, "cations": {"Al": {"anions_around": 4.19, "median_bond_angstrom": 1.871}, "Si": {"anions_around": 3.889, "median_bond_angstrom": 1.729}}, "largest_force_left_ev_angstrom": 0.051, "structure_from_learned_potential": {"lattice_angstrom": [[11.582, 0.0, 0.0], [0.0, 11.582, 0.0], [0.0, 0.0, 11.582]], "sites_fractional": [["O", 0.0131, 0.7625, 0.3316], ["Al", 0.469, 0.1579, 0.2964], ["Al", 0.2208, 0.8142, 0.0612], ["Si", 0.6157, 0.4117, 0.116], ["O", 0.1175, 0.5634, 0.8114], ["N", 0.0652, 0.3506, 0.9727], ["N", 0.7086, 0.9535, 0.3192], ["O", 0.9317, 0.9434, 0.203], ["Al", 0.3404, 0.5861, 0.0644], ["N", 0.7537, 0.5926, 0.3389], ["Al", 0.4569, 0.7083, 0.4192], ["N", 0.0832, 0.7667, 0.1274], ["N", 0.2553, 0.7736, 0.906], ["Si", 0.0669, 0.0628, 0.7516], ["N", 0.3407, 0.9388, 0.5566], ["N", 0.7409, 0.1048, 0.545], ["Si", 0.9695, 0.8099, 0.2049], ["Si", 0.6798, 0.6207, 0.4578], ["Al", 0.8388, 0.4781, 0.0181], ["N", 0.808, 0.3761, 0.9017], ["O", 0.5303, 0.1169, 0.6876], ["O", 0.1436, 0.2909, 0.4705], ["Si", 0.4021, 0.0274, 0.0508], ["O", 0.6644, 0.7721, 0.9555], ["N", 0.8822, 0.5445, 0.6981], ["Al", 0.723, 0.6125, 0.7088], ["N", 0.5596, 0.3153, 0.5252], ["N", 0.6174, 0.175, 0.9156], ["Al", 0.1842, 0.7325, 0.2708], ["Al", 0.9735, 0.0582, 0.3168], ["Al", 0.6264, 0.3391, 0.383], ["Si", 0.2933, 0.8103, 0.5925], ["N", 0.9417, 0.9996, 0.7091], ["Si", 0.1479, 0.8327, 0.8089], ["Al", 0.2541, 0.6458, 0.7906], ["N", 0.1009, 0.513, 0.577], ["Al", 0.7262, 0.6514, 0.1949], ["Al", 0.9625, 0.6352, 0.8177], ["O", 0.5213, 0.834, 0.7967], ["Al", 0.0423, 0.3797, 0.1329], ["O", 0.7776, 0.3471, 0.3418], ["N", 0.4513, 0.8403, 0.3233], ["Al", 0.6242, 0.8751, 0.0658], ["Al", 0.1982, 0.2358, 0.6076], ["Al", 0.1141, 0.5025, 0.9582], ["N", 0.8641, 0.147, 0.2467], ["N", 0.2151, 0.8884, 0.3133], ["Si", 0.4307, 0.439, 0.2869], ["N", 0.2065, 0.3373, 0.748], ["Al", 0.8674, 0.8815, 0.7744], ["O", 0.8577, 0.14, 0.9262], ["N", 0.1347, 0.3536, 0.2612], ["N", 0.1606, 0.9712, 0.8209], ["Al", 0.9464, 0.2577, 0.8883], ["N", 0.343, 0.4554, 0.1688], ["Al", 0.3456, 0.4077, 0.7095], ["Si", 0.1692, 0.2782, 0.8848], ["Al", 0.9928, 0.6198, 0.1069], ["Al", 0.4269, 0.0699, 0.5779], ["Al", 0.66, 0.0656, 0.4162], ["N", 0.4827, 0.3514, 0.7752], ["Al", 0.6136, 0.8361, 0.328], ["N", 0.7625, 0.7608, 0.7426], ["N", 0.3842, 0.304, 0.3506], ["N", 0.6936, 0.2794, 0.1183], ["N", 0.6651, 0.543, 0.5759], ["O", 0.0056, 0.7861, 0.817], ["O", 0.422, 0.5567, 0.3695], ["O", 0.9485, 0.7084, 0.5464], ["N", 0.2869, 0.2355, 0.9613], ["Al", 0.2143, 0.2366, 0.3399], ["Al", 0.3633, 0.3561, 0.0268], ["N", 0.0848, 0.1587, 0.8676], ["N", 0.4639, 0.8902, 0.0484], ["Si", 0.2152, 0.0098, 0.2354], ["N", 0.7111, 0.3276, 0.7088], ["Al", 0.0827, 0.429, 0.709], ["O", 0.4676, 0.6195, 0.9812], ["O", 0.8691, 0.7181, 0.1617], ["N", 0.3889, 0.039, 0.8987], ["N", 0.4753, 0.1314, 0.1297], ["N", 0.5693, 0.4243, 0.256], ["N", 0.9577, 0.9794, 0.4518], ["N", 0.6059, 0.7402, 0.4538], ["N", 0.6982, 0.5379, 0.0795], ["O", 0.2849, 0.4844, 0.9562], ["Al", 0.4487, 0.7879, 0.1758], ["N", 0.6959, 0.0283, 0.0675], ["Al", 0.4783, 0.4989, 0.8662], ["N", 0.966, 0.3271, 0.7387], ["Al", 0.8817, 0.0464, 0.5718], ["Al", 0.6224, 0.623, 0.9652], ["Si", 0.7379, 0.0741, 0.9224], ["N", 0.5218, 0.3908, 0.0011], ["N", 0.3095, 0.714, 0.1535], ["N", 0.2023, 0.7624, 0.6917], ["Al", 0.9756, 0.8284, 0.4611], ["N", 0.1878, 0.5652, 0.3477], ["N", 0.2505, 0.9933, 0.0873], ["O", 0.1156, 0.1081, 0.2749], ["O", 0.113, 0.1195, 0.6334], ["N", 0.3431, 0.1991, 0.5669], ["Si", 0.2041, 0.4817, 0.2264], ["Al", 0.8535, 0.4765, 0.3136], ["Al", 0.6464, 0.34, 0.8685], ["N", 0.3329, 0.7029, 0.5114], ["Al", 0.2909, 0.5579, 0.4782], ["N", 0.913, 0.4661, 0.1669], ["Al", 0.3519, 0.9373, 0.3949], ["Al", 0.4767, 0.1672, 0.8263], ["Al", 0.2231, 0.0752, 0.9302], ["N", 0.6149, 0.7625, 0.18], ["N", 0.736, 0.9556, 0.8417], ["N", 0.3467, 0.4332, 0.5548], ["Al", 0.788, 0.0136, 0.2019], ["Al", 0.0956, 0.4366, 0.4294], ["Si", 0.8391, 0.3931, 0.7535], ["N", 0.9505, 0.5806, 0.9611], ["Al", 0.41, 0.8732, 0.891], ["N", 0.6291, 0.191, 0.3194], ["Si", 0.9652, 0.5698, 0.5632], ["Si", 0.6603, 0.8328, 0.8207], ["Si", 0.4085, 0.312, 0.503], ["N", 0.6294, 0.5449, 0.824], ["Al", 0.6508, 0.2033, 0.6226], ["Si", 0.7542, 0.2366, 0.2499], ["O", 0.3681, 0.5542, 0.764], ["O", 0.4965, 0.0594, 0.4344], ["Si", 0.6088, 0.1637, 0.0682], ["Al", 0.5927, 0.42, 0.6478], ["O", 0.3184, 0.089, 0.3067], ["O", 0.9443, 0.4893, 0.4378], ["N", 0.1297, 0.5346, 0.1131]]}, "structure_after_r2scan": {"lattice_angstrom": [[11.556, -0.338, 0.132], [-0.338, 11.461, 0.165], [0.132, 0.165, 11.687]], "sites_fractional": [["O", 0.9569, 0.7684, 0.3367], ["Al", 0.4704, 0.1475, 0.305], ["Al", 0.2174, 0.8129, 0.0675], ["Si", 0.6163, 0.4112, 0.1119], ["O", 0.109, 0.5578, 0.8033], ["N", 0.059, 0.3514, 0.9763], ["N", 0.7087, 0.9582, 0.316], ["O", 0.9335, 0.9517, 0.192], ["Al", 0.3382, 0.5817, 0.0647], ["N", 0.7416, 0.5898, 0.3351], ["Al", 0.4521, 0.6928, 0.4162], ["N", 0.0806, 0.7628, 0.1474], ["N", 0.2549, 0.7892, 0.9153], ["Si", 0.0644, 0.0669, 0.7506], ["N", 0.3461, 0.9261, 0.5615], ["N", 0.7541, 0.1099, 0.5374], ["Si", 0.9566, 0.8121, 0.2068], ["Si", 0.6753, 0.6225, 0.456], ["Al", 0.8364, 0.4816, 0.0156], ["N", 0.8119, 0.3843, 0.8947], ["O", 0.5361, 0.1143, 0.6849], ["O", 0.1423, 0.296, 0.4751], ["Si", 0.3954, 0.0287, 0.0536], ["O", 0.6553, 0.7744, 0.9516], ["N", 0.8881, 0.5558, 0.6911], ["Al", 0.7252, 0.6152, 0.7078], ["N", 0.5602, 0.3148, 0.5169], ["N", 0.6208, 0.1779, 0.9119], ["Al", 0.189, 0.7153, 0.2711], ["Al", 0.9754, 0.0671, 0.3086], ["Al", 0.6258, 0.3373, 0.3738], ["Si", 0.3033, 0.793, 0.6023], ["N", 0.9388, 0.003, 0.7066], ["Si", 0.1562, 0.8339, 0.8091], ["Al", 0.264, 0.6347, 0.8194], ["N", 0.1089, 0.5103, 0.5697], ["Al", 0.7189, 0.6545, 0.1916], ["Al", 0.972, 0.6336, 0.8138], ["O", 0.513, 0.8417, 0.7988], ["Al", 0.0282, 0.3785, 0.1366], ["O", 0.779, 0.3486, 0.3406], ["N", 0.4441, 0.8301, 0.3234], ["Al", 0.6223, 0.8781, 0.0597], ["Al", 0.2041, 0.2451, 0.6101], ["Al", 0.1019, 0.5108, 0.9608], ["N", 0.8711, 0.1583, 0.2362], ["N", 0.1904, 0.8702, 0.3404], ["Si", 0.4244, 0.4335, 0.2826], ["N", 0.2102, 0.3411, 0.7544], ["Al", 0.8642, 0.8817, 0.7733], ["O", 0.8577, 0.1451, 0.9297], ["N", 0.114, 0.3497, 0.268], ["N", 0.1634, 0.9766, 0.8082], ["Al", 0.9462, 0.2646, 0.8853], ["N", 0.3349, 0.4425, 0.165], ["Al", 0.3532, 0.4083, 0.7109], ["Si", 0.1664, 0.283, 0.8943], ["Al", 0.9895, 0.6205, 0.112], ["Al", 0.4296, 0.0646, 0.5793], ["Al", 0.6671, 0.0664, 0.4153], ["N", 0.4869, 0.3462, 0.772], ["Al", 0.6095, 0.8368, 0.3251], ["N", 0.7512, 0.7685, 0.7375], ["N", 0.3737, 0.2927, 0.3511], ["N", 0.6994, 0.2863, 0.114], ["N", 0.6665, 0.5477, 0.5784], ["O", 0.01, 0.7875, 0.8115], ["O", 0.4247, 0.5496, 0.3592], ["O", 0.0047, 0.7242, 0.5427], ["N", 0.2772, 0.237, 0.9719], ["Al", 0.2014, 0.2436, 0.3454], ["Al", 0.3883, 0.3019, 0.0589], ["N", 0.0838, 0.1585, 0.8682], ["N", 0.4642, 0.8982, 0.0495], ["Si", 0.2179, 0.9952, 0.2502], ["N", 0.7155, 0.3296, 0.7021], ["Al", 0.0909, 0.4311, 0.7094], ["O", 0.4697, 0.6059, 0.9823], ["O", 0.8605, 0.7228, 0.1461], ["N", 0.3848, 0.0473, 0.9027], ["N", 0.4657, 0.1502, 0.1221], ["N", 0.5613, 0.4131, 0.2475], ["N", 0.9735, 0.9929, 0.4459], ["N", 0.6002, 0.7375, 0.4501], ["N", 0.6973, 0.5418, 0.0765], ["O", 0.2557, 0.5414, 0.9466], ["Al", 0.4464, 0.7877, 0.1762], ["N", 0.6912, 0.0355, 0.0679], ["Al", 0.4833, 0.4891, 0.8683], ["N", 0.967, 0.3309, 0.7354], ["Al", 0.8941, 0.0503, 0.5648], ["Al", 0.624, 0.6219, 0.9627], ["Si", 0.7359, 0.0781, 0.9208], ["N", 0.5237, 0.3803, 0.0004], ["N", 0.3071, 0.7094, 0.1523], ["N", 0.2205, 0.7494, 0.7112], ["Al", 0.0264, 0.8478, 0.4419], ["N", 0.1867, 0.5588, 0.3473], ["N", 0.2515, 0.9805, 0.1043], ["O", 0.134, 0.1064, 0.2804], ["O", 0.1057, 0.1325, 0.6332], ["N", 0.3426, 0.1894, 0.5725], ["Si", 0.1964, 0.4757, 0.2261], ["Al", 0.8512, 0.487, 0.316], ["Al", 0.6524, 0.3489, 0.8616], ["N", 0.3301, 0.6901, 0.5141], ["Al", 0.2628, 0.5469, 0.4987], ["N", 0.9031, 0.4698, 0.1669], ["Al", 0.3477, 0.9155, 0.4044], ["Al", 0.4851, 0.1698, 0.8183], ["Al", 0.2215, 0.0803, 0.9175], ["N", 0.6106, 0.7656, 0.1778], ["N", 0.7343, 0.9599, 0.8433], ["N", 0.3438, 0.4239, 0.5559], ["Al", 0.7906, 0.019, 0.1955], ["Al", 0.0827, 0.4314, 0.4245], ["Si", 0.8451, 0.399, 0.7464], ["N", 0.9562, 0.5881, 0.9628], ["Al", 0.404, 0.8811, 0.8941], ["N", 0.6311, 0.1886, 0.3122], ["Si", 0.9827, 0.5846, 0.5599], ["Si", 0.6524, 0.8377, 0.8173], ["Si", 0.4076, 0.3062, 0.503], ["N", 0.6366, 0.5396, 0.8289], ["Al", 0.6628, 0.1995, 0.6175], ["Si", 0.7591, 0.2424, 0.2441], ["O", 0.3792, 0.5503, 0.7689], ["O", 0.5069, 0.0606, 0.4434], ["Si", 0.6115, 0.1704, 0.0633], ["Al", 0.597, 0.4128, 0.6392], ["O", 0.3376, 0.0491, 0.3112], ["O", 0.9432, 0.5028, 0.4391], ["N", 0.1203, 0.5292, 0.1198]]}, "run_times": ["r²SCAN and HSE06 on the channel's crystal in our DFT code (8 atoms): 8 s on 16 vCPUs (Intel Xeon).", "melt and quench of the insulator on the channel with PET-MAD, 10 runs (310 atoms): 825 to 1,618 s each on 16 vCPUs (AMD EPYC, Intel Xeon).", "r²SCAN relaxation of the stack in our DFT code, 10 runs (406 atoms): 157 to 269 s each on 16 vCPUs (AMD EPYC, Intel Xeon).", "melt, quench and vibrations of the glass with PET-MAD, on its energy's gradient, 6 runs (133 atoms): 2,555 to 2,663 s each on 4 vCPUs (Intel Xeon).", "r²SCAN relaxation of the glass in our DFT code, 6 runs (133 atoms): 135 to 362 s each on 16 vCPUs (AMD EPYC, Intel Xeon).", "levels of the glass in our DFT code, once with HSE06 and twice with dielectric-dependent PBE0, 6 runs (133 atoms): 129 to 363 s each on 16 vCPUs (AMD EPYC, Intel Xeon)."]}